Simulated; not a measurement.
{"step": "SiFI* → SiI* + F*", "face": "NiSi(010)", "about": "Part of a network of reactions for the thermal atomic layer deposition of NiSi on itself. The slab was cut from the crystal at rev-vdW-DF2's lattice (a = 5.156, b = 3.364, c = 5.600 Å), and is 6.7 Å thick, with its lowest 40% of atoms held and Ni and Si outermost. In rev-vdW-DF2 its surface energy is 16% above that of the lowest face that was tried, (111), at chemical potentials midway between those of the film's equilibria with its two neighbouring solids. In rev-vdW-DF2's tests of this slab with Cl, CO and an adatom, a finer k-mesh than the energies' moved an energy of adsorption by up to 0.01 eV (0.9%), a wider cell (where the site was the same) by 0.05 eV (3.9%), and more held layers by 0.03 eV (2.3%), where the percentages are of those energies' mean size. Large adsorbates in the wide cell also shift the top atoms sideways, by up to 0.5 Å, which those tests don't cover. ", "method": "Plane-wave PAW DFT in our DFT code. rev-vdW-DF2 made the structures and vibrations, from starts that learned potentials proposed, and r²SCAN+rVV10, optB88-vdW and RPBE are single points on those structures. optB88-vdW is close kin to rev-vdW-DF2, so their agreement shows little, and RPBE has no dispersion, so it binds large fragments too weakly. A star marks what is adsorbed. Each fragment is alone in its cell on a clean face, where a film that grows is crowded and rough. Energies are electronic, with no zero-point energy unless they say so. The slab is Ni40Si40, with its lowest 32 atoms held, in a cell of 1.16 nm² by 25 Å, with a dipole correction. Its k-mesh is 2×2 shifted for structures and 3×3 shifted for energies, which are extrapolated from a Gaussian smearing of 0.2 eV. Each energy had a search for lower electronic states. rev-vdW-DF2's also tested for a magnet, and the other methods have spin only where it found one. Wavenumbers are with the slab held still, so by the reduced mass the stretch of a bond to one of its atoms is too low, by up to about half where that atom is much the lighter. Reactants and products are each at their lowest found, and apart, from runs that aren't among those timed here. Atoms count as bonded within 1.22 times the sum of their covalent radii plus 0.1 Å, and hollows of different stacking aren't told apart.", "search": "The learned potential PET-MAD began 18 scans and 40 guesses with the bonds half made, and refined the lowest, which it also tried at 24 other places. Another learned potential climbed from 32 copies of the lowest tops. DFT tried 1 of the lowest paths, and a lower one may exist. Moves between sites and conformers are taken to be faster than the step. One calculator jumped between all these structures, which is the likely cause of any warning on its trajectory's energy.", "known_errors": ["Against 15 barriers of small molecules on Ru, Rh, Ir and NiAl, derived from measurements (three are those of functionals that match molecular beams, one of them RPBE), the mean absolute error was 0.41 eV (46% of the mean size) in rev-vdW-DF2, 0.50 (55%) in r²SCAN+rVV10, 0.35 (39%) in optB88-vdW and 0.16 (18%) in RPBE. On average rev-vdW-DF2 put the 7 from the gas 0.56 eV (77%) too low, the 5 splittings on the surface 0.29 eV (31%) too low and the 3 recombinations 0.28 eV (22%) too high. In rev-vdW-DF2, 29 differences between them of over 0.2 eV (0.87 on average) were 58% off, and 86% had the right sign. So rev-vdW-DF2 missed our pass mark (0.2 eV and 25%, with differences under 50% off and 85% right in sign). RPBE met it. Trends between faces are barely tested. No measured case had a halogen, a precursor or a large ligand, or was on Mo or a silicide.", "A random 162 steps were searched again on PET-MAD alone, about three times as hard and from another seed. In rev-vdW-DF2 its top was over 0.1 eV lower (about 14% of a typical barrier) in 24, and that much higher in 11. Only 10 of the lower ones were converged saddles that lead to the products, and those were at most 0.5 eV lower.", "As a test of the program alone, VASP made r²SCAN+rVV10 single points on the same structures for 1099 steps of smaller fragments without spin. Its barriers differed from our DFT code's by a mean 0.004 eV (0.6% of their mean size), and by at most 0.03."], "outcome": "The top is a saddle that was converged on DFT's forces, with a negative curvature along its mode. DFT relaxations from its two sides gave the structures before and after it. Those could stop at 0.05 eV/Å, so either may be a shelf and no true minimum.", "top_above_the_reactants_eV": {"rev-vdW-DF2": 1.17, "r²SCAN+rVV10": 1.27, "optB88-vdW": 1.14, "RPBE": 1.05, "range": "0.22 eV, 19% of their mean size (0.13 eV without RPBE)"}, "reaction_energy_eV": {"rev-vdW-DF2": -0.15, "r²SCAN+rVV10": -0.17, "optB88-vdW": -0.14, "RPBE": -0.31, "range": "0.17 eV, 88% of their mean size (0.03 eV without RPBE)", "signs": "agree"}, "rates": {"about": "By transition-state theory, at kT/h over the highest in free energy of the top and the two sides, with no tunnelling, diffusion or count of equivalent paths. Where two fragments meet, a constant is per site, and is to be multiplied by both coverages. The adsorbate's atoms vibrate harmonically on a rigid slab, with imaginary modes and those under 50 cm⁻¹ raised to that, which understates the entropy of what is loosely bound.", "°C": [200, 300, 400], "forward": {"rev-vdW-DF2_zero_point_change_to_the_top_eV": -0.03, "rev-vdW-DF2_prefactor_over_the_top_at_300_°C_per_s": "3.4e+12", "log10_rate_constant_per_s": {"rev-vdW-DF2": [0.3, 2.5, 4.0], "r²SCAN+rVV10": [-0.7, 1.6, 3.3], "optB88-vdW": [0.6, 2.7, 4.2], "RPBE": [1.6, 3.5, 4.9], "range": [2.3, 1.9, 1.6], "range_without_RPBE": [1.3, 1.1, 0.9]}}, "backward": {"rev-vdW-DF2_zero_point_change_to_the_top_eV": -0.01, "rev-vdW-DF2_prefactor_over_the_top_at_300_°C_per_s": "3.6e+12", "log10_rate_constant_per_s": {"rev-vdW-DF2": [-1.4, 1.0, 2.8], "r²SCAN+rVV10": [-2.6, 0.1, 2.0], "optB88-vdW": [-1.0, 1.4, 3.1], "RPBE": [-1.9, 0.7, 2.5], "range": [1.6, 1.3, 1.1], "range_without_RPBE": [1.6, 1.3, 1.1]}}}, "in_rev-vdW-DF2": {"apart": {"SiFI*": "Si to 2 Si; I to 1 Ni", "F*": "F to 1 Si", "SiI*": "Si to 2 Ni and 2 Si"}, "along_the_path": {"before": {"eV_against_the_top_on_the_structures_mesh": -0.05, "parting_F1–Si2_Å": 1.86, "bonded": "F to 1 Si; Si to 1 Ni and 1 Si"}, "top": {"eV_against_the_top_on_the_structures_mesh": 0.0, "parting_F1–Si2_Å": 2.32, "bonded": "F to 1 Si; Si to 1 Ni and 1 Si"}, "after": {"eV_against_the_top_on_the_structures_mesh": -0.39, "parting_F1–Si2_Å": 3.66, "bonded": "F to 1 Si; Si to 2 Ni and 1 Si"}}, "at_the_top": {"bonds_to_the_slab_Å": {"F1–Si(s)": [1.69], "Si2–Ni(s)": [2.19], "Si2–Si(s)": [2.28]}, "own_bonds_Å": {"Si2–I3": 2.46}, "bader_charge_e": -0.55, "bader_charges_e": {"F1": -0.89, "Si2": 0.73, "I3": -0.39}, "work_function_eV": {"clean": 5.01, "with_it": 4.96}, "d_band_centre_of_the_bonded_atoms_when_clean_eV": -1.77, "largest_move_of_a_slab_atom_Å": 0.17, "wavenumbers_cm-1": "51i 20 34 109 141 176 228 448 478", "structure_Å": "F1 0.00 0.00 1.60; Si2 1.96 -1.22 1.84; I3 1.67 -1.79 4.21; Si(s) -0.62 0.20 0.04; Si(s) 1.42 -2.53 0.04; Ni(s) 3.06 -0.66 0.02"}}, "run_times": ["a search for a fragment's poses with the learned potential PET-MAD (83 atoms): 554 s on 16 vCPUs (AMD EPYC).", "a search for a step's saddles with the learned potential PET-MAD (83 atoms): 1,983 s on 16 vCPUs (AMD EPYC).", "rev-vdW-DF2 search for a saddle and its ends in our DFT code, with the learned potential PET-MAD choosing the steps (83 atoms): 320 s on 16 vCPUs (Intel Xeon).", "rev-vdW-DF2 relaxation of a slab in our DFT code (80 atoms): 40 s on 16 vCPUs (Intel Xeon).", "rev-vdW-DF2 single point on a slab in our DFT code, with a search for lower electronic states, 3 runs (80 to 83 atoms): 38 to 545 s each on 16 vCPUs (AMD EPYC, Intel Xeon).", "r²SCAN+rVV10 single point on a slab in our DFT code, with a search for lower electronic states, 2 runs (80 to 83 atoms): 126 to 477 s each on 16 vCPUs (AMD EPYC, Intel Xeon).", "optB88-vdW single point on a slab in our DFT code, with a search for lower electronic states, 2 runs (80 to 83 atoms): 35 to 105 s each on 16 vCPUs (AMD EPYC, Intel Xeon).", "RPBE single point on a slab in our DFT code, with a search for lower electronic states, 2 runs (80 to 83 atoms): 28 to 146 s each on 16 vCPUs (AMD EPYC, Intel Xeon).", "searches for saddles and their ends with a learned potential, and not DFT (83 atoms): 27 s on one shared H100.", "rev-vdW-DF2 force constants of an adsorbate by finite differences in our DFT code (83 atoms): 221 s on 16 vCPUs (AMD EPYC)."]}